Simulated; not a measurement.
{"formula": "GaCrSe3", "space_group": "Pnma", "property": "Raman spectrum", "method": {"name": "harmonic modes at Γ, from force constants by displacements in r²SCAN, and Raman tensors by perturbation theory in PBEsol, with Placzek's formula for a powder's areas at 532 nm and 300 K, off resonance", "program": "The DFT code, with our own scripts for the modes, their symmetries and their areas", "known_error": "In our tests on 11 magnets with a gap, ten of them with a U, half of 62 measured Raman lines were met within 1.2%, and nine in ten within 3.8%."}, "notes": ["Strongest means of largest area. Widths aren't calculated, and a narrow line may stand taller.", "At third order the DFT code takes a magnet only in a GGA without a U, whose gap is usually far too narrow, and the response may then be several times too large. So the lines' areas, the permittivity and any longitudinal frequency are unsettled, and nothing that rests on them counts as a value.", "Only a few kinds of bond are examined in naming a mode's motion, so it may also stretch others.", "Scattering by magnons is left out.", "The remaining notes are on the crystal's structure and ground state.", "r²SCAN can choose the wrong magnetic order, or give one to a crystal that really has none."], "caution": "Some of these results are doubtful; see the notes after them.", "structure": {"cell": {"a": 10.268, "b": 3.762, "c": 12.494}, "sites": [["Ga", "4c", 0.2344, 0.25, 0.2066], ["Cr", "4c", 0.4032, 0.25, 0.89], ["Se", "4c", 0.2655, 0.25, 0.3955], ["Se", "4c", 0.4091, 0.25, 0.6817], ["Se", "4c", 0.4271, 0.25, 0.0952]], "relaxed_in": "r²SCAN", "starting_structure": "a measured one from the Crystallography Open Database"}, "values": {"lines_allowed_by_symmetry": 30, "strongest_line_cm-1": null, "strongest_line_percent_of_area": null, "strongest_line_efficiency_1e-9_per_cm_per_sr": null, "total_efficiency_1e-9_per_cm_per_sr": null, "lines": [{"frequency_cm-1": 27, "symmetry": "Ag", "area_percent_of_strongest": null, "kinetic_energy_and_motion": "Se 62%, Ga 31%"}, {"frequency_cm-1": 47, "symmetry": "B1g", "area_percent_of_strongest": null, "kinetic_energy_and_motion": "Se 61%, Ga 31%"}, {"frequency_cm-1": 54, "symmetry": "B3g", "area_percent_of_strongest": null, "kinetic_energy_and_motion": "Se 55%, Ga 36%"}, {"frequency_cm-1": 60, "symmetry": "B2g", "area_percent_of_strongest": null, "kinetic_energy_and_motion": "Se 61%, Ga 37%"}, {"frequency_cm-1": 77, "symmetry": "Ag", "area_percent_of_strongest": null, "kinetic_energy_and_motion": "Se 64%, Ga 26%"}, {"frequency_cm-1": 82, "symmetry": "B2g", "area_percent_of_strongest": null, "kinetic_energy_and_motion": "Se 75%, Cr 15%"}, {"frequency_cm-1": 94, "symmetry": "B3g", "area_percent_of_strongest": null, "kinetic_energy_and_motion": "Se 72%"}, {"frequency_cm-1": 99, "symmetry": "B1g", "area_percent_of_strongest": null, "kinetic_energy_and_motion": "Se 65%, Ga 21%"}, {"frequency_cm-1": 110, "symmetry": "Ag", "area_percent_of_strongest": null, "kinetic_energy_and_motion": "Se 80%"}, {"frequency_cm-1": 110, "symmetry": "B2g", "area_percent_of_strongest": null, "kinetic_energy_and_motion": "Se 77%"}, {"frequency_cm-1": 138, "symmetry": "B2g", "area_percent_of_strongest": null, "kinetic_energy_and_motion": "Se 76%, Ga 19%"}, {"frequency_cm-1": 143, "symmetry": "Ag", "area_percent_of_strongest": null, "kinetic_energy_and_motion": "Se 78%, Ga 19%"}, {"frequency_cm-1": 144, "symmetry": "B1g", "area_percent_of_strongest": null, "kinetic_energy_and_motion": "Se 98%"}, {"frequency_cm-1": 146, "symmetry": "B3g", "area_percent_of_strongest": null, "kinetic_energy_and_motion": "Se 98%"}, {"frequency_cm-1": 157, "symmetry": "Ag", "area_percent_of_strongest": null, "kinetic_energy_and_motion": "Se 86%"}, {"frequency_cm-1": 159, "symmetry": "B2g", "area_percent_of_strongest": null, "kinetic_energy_and_motion": "Se 97%"}, {"frequency_cm-1": 204, "symmetry": "Ag", "area_percent_of_strongest": null, "kinetic_energy_and_motion": "Se 87%"}, {"frequency_cm-1": 212, "symmetry": "B2g", "area_percent_of_strongest": null, "kinetic_energy_and_motion": "Se 93%"}, {"frequency_cm-1": 218, "symmetry": "B2g", "area_percent_of_strongest": null, "kinetic_energy_and_motion": "Cr 62%, Se 22%, Ga 16%"}, {"frequency_cm-1": 220, "symmetry": "Ag", "area_percent_of_strongest": null, "kinetic_energy_and_motion": "Cr 54%, Se 34%"}, {"frequency_cm-1": 231, "symmetry": "B1g", "area_percent_of_strongest": null, "kinetic_energy_and_motion": "Se 49%, Ga 41%; stretches Ga–Se"}, {"frequency_cm-1": 231, "symmetry": "B3g", "area_percent_of_strongest": null, "kinetic_energy_and_motion": "Ga 47%, Se 47%; stretches Ga–Se"}, {"frequency_cm-1": 239, "symmetry": "B3g", "area_percent_of_strongest": null, "kinetic_energy_and_motion": "Cr 72%, Se 27%"}, {"frequency_cm-1": 239, "symmetry": "B1g", "area_percent_of_strongest": null, "kinetic_energy_and_motion": "Cr 67%, Se 26%"}, {"frequency_cm-1": 258, "symmetry": "Ag", "area_percent_of_strongest": null, "kinetic_energy_and_motion": "Se 47%, Cr 36%, Ga 17%; stretches Ga–Se"}, {"frequency_cm-1": 266, "symmetry": "B2g", "area_percent_of_strongest": null, "kinetic_energy_and_motion": "Cr 70%, Se 20%"}, {"frequency_cm-1": 276, "symmetry": "Ag", "area_percent_of_strongest": null, "kinetic_energy_and_motion": "Se 39%, Ga 34%, Cr 27%; stretches Ga–Se"}, {"frequency_cm-1": 279, "symmetry": "Ag", "area_percent_of_strongest": null, "kinetic_energy_and_motion": "Ga 39%, Cr 37%, Se 23%; stretches Ga–Se"}, {"frequency_cm-1": 281, "symmetry": "B2g", "area_percent_of_strongest": null, "kinetic_energy_and_motion": "Ga 53%, Se 39%; stretches Ga–Se"}, {"frequency_cm-1": 288, "symmetry": "B2g", "area_percent_of_strongest": null, "kinetic_energy_and_motion": "Se 39%, Ga 38%, Cr 23%; stretches Ga–Se"}], "optical_modes_by_where_symmetry_allows_them": {"Raman": "10Ag + 5B1g + 10B2g + 5B3g", "infrared": "9B1u + 4B2u + 9B3u", "neither Raman nor infrared": "5Au"}, "mean_electronic_permittivity_in_PBEsol": null}, "ground_state": {"method": "r²SCAN", "program": "dft", "energy_above_hull_meV_per_atom": 0, "magnetic_order": "antiferromagnetic"}, "notes_on_the_results": {"notes": ["Those differ slightly, which adds to the error of any difference between the runs, and can by itself fail a check.", "Its lines under 50 cm⁻¹ aren't counted among the strongest, in the shares or in the efficiencies. They lie close to the laser's own line, and their areas go nearly as the inverse square of an unsure frequency. As calculated, and in percent of the strongest line above 50 cm⁻¹, those areas are 37 at 27 and 1 at 47 cm⁻¹.", "By the unsettled areas, the line of largest area above 50 cm⁻¹, at 204 cm⁻¹ and of symmetry Ag, has an efficiency of 3653 × 10⁻⁹ per cm and steradian, and 36% of the area of all the lines above 50 cm⁻¹. Together, they have 10268 × 10⁻⁹ per cm and steradian.", "In the vibration at 204 cm⁻¹, with the largest move of an atom taken as 0.1 Å, the first-order changes of length include +0.06 to +0.08 Å for Ga–Se (2.38 to 2.42 Å long, and changing most at 2.41) and −0.04 to +0.01 Å for Cr–Se (2.56 to 2.60 Å long, and changing most at 2.60).", "For the three strongest lines above 50 cm⁻¹ by the unsettled areas, the sites with at least 15% of the kinetic energy are: Se3 (36%), Se2 (33%) and Se1 (18%) in the Ag line at 204 cm⁻¹; Se2 (44%) and Se1 (36%) in the Ag line at 110 cm⁻¹; Se2 (39%), Se3 (22%), Ga (19%) and Se1 (17%) in the Ag line at 143 cm⁻¹. An element's sites are numbered in the structure's order.", "With a least direct gap of only 1.17 eV in PBEsol, the Raman strengths are rough, and in our test a gap of 1.2 eV gave ZnO the wrong strongest line. They grow fast as a gap narrows, so any error in the gap shows in them, and a laser of 2.33 eV that is near the real gap, or above it, gives other strengths, by resonance.", "A separate calculation of its harmonic spectrum, by frozen waves, found no imaginary mode at its own wavevectors.", "The remaining notes are on the crystal's structure and ground state.", "Without a U, the gap in r²SCAN of a compound with moments on an open d shell can be several times too narrow."]}, "run_times": {"this_property": ["r²SCAN finite-difference Γ-point phonons with their ground state (20 atoms, 60 k-points, spin-polarised): 30 min on 16 vCPUs (AMD EPYC).", "r²SCAN finite-difference Γ-point phonons with their ground state (20 atoms, 180 k-points, spin-polarised): 48 min on 16 vCPUs (AMD EPYC).", "PBEsol single point (20 atoms, 20 k-points, spin-polarised): 17 s on 4 vCPUs (AMD EPYC).", "PBEsol single point (20 atoms, 84 k-points, spin-polarised): 19 s on 16 vCPUs (AMD EPYC).", "PBEsol DFPT Raman tensors and χ⁽²⁾ with their ground state (20 atoms, 36 k-points, 576-point k-mesh for the field's response in a reduced basis, spin-polarised): 4.7 h on 32 vCPUs (Intel Xeon).", "PBEsol single point with band energies, 3 runs (20 atoms, 84 k-points, spin-polarised): from 32 s (bands at 30 k-points) to 50 s (bands at 78 k-points) on 16 vCPUs (AMD EPYC), summing to 2.0 min.", "Together these used 172 vCPU-hours."]}}